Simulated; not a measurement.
{"formula": "CaSnB2S6", "space_group": "R-3", "property": "orbital make-up of the electronic states", "method": {"name": "r²SCAN, with Löwdin's projections of the states", "program": "our DFT code", "known_error": "In our tests on 61 crystals, our DFT code and VASP agreed within 0.05 eV on a centre and 1 point on a share nine times in ten, but another choice of orbitals often changes a share by 10 to 60% of itself, and typically moves a centre by 0.1 eV, or by 0.3 for an early metal's d and 0.7 for a metal's p."}, "notes": ["Our DFT code projects the states on free atoms' orbitals, made orthogonal by Löwdin's method, and our own script averages over energy, so counts and shares are approximate.", "A shell's centre is the mean energy of the middle 80% of its filled states, over all its element's atoms, and its marks are the means around their 10% and 90% points. Its count includes its share of the bonds, so a formally empty shell has one too.", "Energies are from the valence-band top, and states are counted down to −17 eV. A shell may have gaps between its marks, so its centre is a mean and needn't be a level. Weight in a distant band can pull a mark far out, and the centre too.", "The shares of the highest filled and the lowest empty state are means over any states that are degenerate with them. Those within 0.3 eV can differ, since a flatter band nearby can outweigh that state.", "The rest of the states lies in shells that aren't named, such as most elements' outer s, or in no orbital, as between the atoms. Most metals' empty p shells aren't projected on, so their neighbours' counts and shares take in part of that weight.", "The empty d shell of Ca is projected on for the shares, and not for the counts.", "The d shell of Ca is wide enough to take in part of the neighbours' states, so its weight in the filled states can be too high.", "These states are calculated without spin–orbit coupling, which would split Sn 5p.", "The remaining notes are on the crystal's structure and ground state.", "The gap in r²SCAN is typically 20 to 30% too narrow, by our tests."], "structure": {"cell": {"a": 6.062, "c": 19.936}, "sites": [["Ca", "3a", 0, 0, 0], ["Sn", "3b", 0, 0, 0.5], ["B", "6c", 0, 0, 0.2381], ["S", "18f", 0.0118, 0.3039, 0.2429]], "relaxed_in": "r²SCAN", "starting_structure": "a calculated one from the Open Quantum Materials Database"}, "values": {"filled_shells": {"Sn 5s": {"electrons_per_atom": 1.2, "centre_eV": -7.9, "lower_mark_eV": -13.4, "upper_mark_eV": -3.7}, "Sn 5p": {"electrons_per_atom": 1.9, "centre_eV": null, "lower_mark_eV": null, "upper_mark_eV": -1.9}, "B 2p": {"electrons_per_atom": 2.3, "centre_eV": null, "lower_mark_eV": null, "upper_mark_eV": -2.0}, "S 3p": {"electrons_per_atom": 4.6, "centre_eV": -2.4, "lower_mark_eV": -5.7, "upper_mark_eV": -0.5}}, "shares_within_0.3_eV_of_the_valence_band_top_percent": {"S 3p": 94, "B 2p": 2, "Ca 3d": 1, "Sn 5s": 1, "the rest": 2}, "shares_within_0.3_eV_of_the_conduction_band_bottom_percent": {"S 3p": 47, "Sn 5s": 25, "B 2p": 18, "Ca 3d": 1, "Sn 5p": 1, "the rest": 9}, "shares_of_the_highest_filled_state_percent": {"S 3p": 98, "the rest": 1}, "shares_of_the_lowest_empty_state_percent": {"S 3p": 46, "Sn 5s": 25, "B 2p": 21, "the rest": 8}}, "ground_state": {"method": "r²SCAN", "program": "our DFT code", "energy_above_hull_meV_per_atom": 74, "magnetic_order": "none"}, "notes_on_the_results": {"notes": ["Part of Sn 5p lies far down, among the s bands, which pull its lower mark down to −13.1 eV, and can pull its centre too, which comes out at −5.74 eV, so neither is given as a value.", "Part of B 2p lies far down, among the s bands, which pull its lower mark down to −12.6 eV, and can pull its centre too, which comes out at −6.37 eV, so neither is given as a value."]}, "run_times": {"this_property": ["Our DFT code, r²SCAN single point with density of states, 2 runs (10 atoms, 5×5×5 k-mesh, 11×11×11 k-mesh for the density of states): 14 to 16 s each on 16 vCPUs (AMD EPYC).", "Of these, the runs added for the analysis of the shells (methods run: r²SCAN) used 3.7 vCPU-minutes.", "Of these, the runs added for the analysis of the band edges (methods run: r²SCAN) used 4.3 vCPU-minutes.", "A calculation may also rest on runs that weren't added for it."]}}